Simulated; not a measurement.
{"formula": "EuCl2", "space_group": "Pnma", "property": "surface energy and band edges", "of": {"face": "(1 0 0)", "termination": "Cl, with Cl at 1.25 Å beneath it as cut"}, "method": {"name": "r²SCAN+rVV10 on a slab, with HSE06 for the band edges that are marked so", "program": "our DFT code", "known_error": "Magnets with a gap are untested, and on ten faces of other crystals ionisation energies were on average 0.8 eV too low in r²SCAN and 0.4 eV off in HSE06, and up to 1.7 and 1.1 too low."}, "notes": ["The slab was started in the crystal's magnetic order, and no other was tried at the face.", "The band edges are the crystal's own, and leave out the face's states in the gap.", "The moments are sizes, for each element's outermost atoms, however deep those lie. Each is within a sphere whose radius is about 0.4 of its atom's shortest bond, so a change in that bond at the face changes the value by that alone.", "The cut isn't flat, but goes round some atoms.", "The cut breaks 20.3 Eu–Cl (2.96 to 3.38 Å) bonds per nm², for the two new faces together.", "The slab's atoms weren't shaken in DFT, so any distortion that orders the orbitals at the face may have been missed. In our tests with a U on six faces whose ions have a choice of orbitals, shaking lowered two surface energies, by 12 and 23%.", "The slab is bare and stoichiometric. A learned potential (PET-OMat) chose its cut and starting positions, from which r²SCAN+rVV10 relaxed it, with its middle held. A reconstruction may have been missed.", "The remaining notes are on the crystal's structure and ground state.", "r²SCAN can make the volume of a compound of divalent Eu 5% too small.", "Going by its formulas, the lowest mixture of competing phases holds more trivalent Eu than the crystal does. r²SCAN binds that ion too weakly, and so puts the crystal too low against that mixture, by up to about 30 meV per atom.", "r²SCAN puts europium's filled 4f states too high, so the real gap may be much wider than r²SCAN's.", "r²SCAN+rVV10 can choose the wrong magnetic order, or give one to a crystal that really has none."], "structure": {"cell": {"a": 7.447, "b": 4.435, "c": 8.902}, "sites": [["Eu", "4c", 0.2496, 0.25, 0.118], ["Cl", "4c", 0.0248, 0.25, 0.8334], ["Cl", "4c", 0.1435, 0.25, 0.4291]], "relaxed_in": "r²SCAN+rVV10", "starting_structure": "a calculated one from the Materials Project", "slab": {"atoms": 36, "thickness_A": 22.3, "surface_cell": {"a": 4.43, "b": 8.9, "gamma": 90.0}}}, "values": {"surface_energy_J_per_m2": 0.51, "ionisation_energy_eV": 4.61, "electron_affinity_eV": 3.4, "ionisation_energy_hse06_eV": 6.46, "electron_affinity_hse06_eV": 3.09, "gap_at_face_eV": 0.82, "filled_surface_states_above_valence_top_eV": 0.38, "tensile_surface_stress_averaged_over_directions_N_per_m": 0.4, "outer_atoms_move_out_from_slab_middle_A": {"Cl": -0.22}, "moment_within_spheres_of_topmost_atoms_μB": {"Eu": 6.86}, "their_moment_within_spheres_in_the_crystal_μB": {"Eu": 6.87}}, "ground_state": {"method": "r²SCAN+rVV10", "program": "our DFT code", "energy_above_hull_meV_per_atom": 0, "magnetic_order": "ferromagnetic"}, "notes_on_the_results": {"notes": ["The band edges in HSE06 rest on its gap for the crystal, of 3.37 eV. With divalent europium this gap depends on the code: VASP's is usually about 0.3 eV narrower than our DFT code's.", "Another cut of this face gives 0.52 J/m²."]}, "run_times": {"this_property": ["The learned potential PET-OMat, first guess at the structure, which DFT may not use (12 atoms): 8 s on 4 vCPUs (AMD EPYC).", "The learned potential PET-OMat, screening and relaxations of candidate slabs, 3 runs (at most 96 atoms): from 55 s (1 face) to 5.8 min (13 faces) on 16 vCPUs (AMD EPYC), summing to 7.8 min.", "Our DFT code, r²SCAN+rVV10 relaxation in a fixed cell, 8 runs (spin-polarised, cell with vacuum): from 27 s (24 atoms, 8 k-points, 5 steps) to 82 s (60 atoms, 6 k-points, 4 steps) on 16 vCPUs (AMD EPYC), summing to 7.3 min.", "Our DFT code, r²SCAN+rVV10 single point, 12 runs (spin-polarised): from 10 s (12 atoms, 140 k-points) to 68 s (60 atoms, 9 k-points, cell with vacuum) on 16 vCPUs (AMD EPYC), summing to 6.1 min.", "Our DFT code, r²SCAN+rVV10 single point, 4 runs (spin-polarised): from 19 s (12 atoms, 45 k-points) to 50 s (24 atoms, 6 k-points, cell with vacuum) on 4 vCPUs (AMD EPYC), summing to 2.0 min.", "Our DFT code, r²SCAN+rVV10 single point with band energies, 4 runs (spin-polarised, cell with vacuum): from 79 s (36 atoms, 15 k-points, bands at 26 k-points) to 2.7 min (60 atoms, 9 k-points, bands at 14 k-points) on 16 vCPUs (AMD EPYC), summing to 8.2 min.", "Our DFT code, r²SCAN+rVV10 single point with band energies (12 atoms, 45 k-points, bands at 1 k-point, spin-polarised): 17 s on 4 vCPUs (AMD EPYC).", "Our DFT code, HSE06 single point with band energies (12 atoms, 45 k-points, bands at 3 k-points, spin-polarised): 51 s on 16 vCPUs (AMD EPYC).", "Our DFT code, HSE06 single point, 4 runs (spin-polarised, cell with vacuum): from 91 s (24 atoms, 6 k-points) to 2.6 min (24 atoms, 8 k-points) on 16 vCPUs (AMD EPYC), summing to 8.3 min.", "Together these used 10 vCPU-hours.", "These runs were for 4 cuts of its faces together."]}}